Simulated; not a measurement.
{"material": "PdSn4", "space_group": "Ccce (68)", "method": "Plane-wave PAW DFT in our DFT code, on a perfect, fully ordered crystal, which may really be disordered, or stable only at another pressure or temperature. The main method, r²SCAN, relaxed it at 0 K within its space group, and searched its primitive cell for a lower electronic or magnetic state. Its Fermi surface is in r²SCAN, PBEsol, LAK (the meta-GGA of Lebeda, Aschebrock and Kümmel), HSE06 and r²SCAN with spin–orbit coupling, all from that structure and any moments, with no further search. Spin–orbit coupling is left out unless it's named. The interpolated bands were cut into sheets at a row of energies, for a thermal mean at 295 K, and Chambers's formula was summed over the electrons' semiclassical orbits on them, without magnetic breakdown. Except in any section on phonons, the scattering isn't calculated. Every state is assumed to have either the same mean free path λ or the same relaxation time, whose size then cancels from the weak-field Hall coefficient. In r²SCAN, PBEsol, LAK, HSE06 and r²SCAN with spin–orbit coupling the sheets are the program's coarser ones, since the run with the usual ones failed. The Hall tensors for assumed scattering in r²SCAN, PBEsol, LAK, HSE06 and r²SCAN with spin–orbit coupling, at 295 K, and any bands' parts of them, come instead from further runs, in which our own code summed the weak-field limit of Chambers's formula over the sheets' triangles, with no orbits. Those sheets were cut at the usual accuracy, though in PBEsol, LAK and r²SCAN with spin–orbit coupling without the program's optional refinement.", "definitions": "The Hall tensor R is that of E = (R B) × J, and is negative for electrons. Its mean is a third of its trace. The Hall density is 1/|eR|, from that mean, and counts the carriers only for a single round pocket. ρλ is the resistivity times an equal path, and its mean is that of the mean conductivity. The Hall mobility is the size of the mean R over the mean resistivity, so in an anisotropic metal it mixes directions. It's left out where the anisotropy is extreme, or puts it above the mobility for every choice of axes. The ballistic conductance is per area of the named plane. x lies along a, y in the plane of a and b, and z at right angles to both.", "tests": "Our tests, as shares of a Hall tensor's largest component (or of 0.5e-10 m³/C, if that is more), for assumed scattering: in the main method, finer meshes and sheets moved about 4,000 metals' tensors at 0 K by a median 0.3%, about one in 100 by over 10%, and the worst by 56%. Our own sum over the triangles stands in for the orbits where the usual sheets failed, where ρλ differs over tenfold between directions, or where the tensors at 0 and 295 K lie very far apart. In PBEsol, VASP with BoltzTraP2 repeated 131 cells of up to 8 atoms within a median 2.5% for equal paths and 5% for equal times, though a tenth were over about 20% off, and the worst 73%. The finer settings moved the mean transverse magnetoresistance at 100 T nm by a median 0.3% of itself and up to 20%, where it's over 0.001%. HSE06's k-mesh is twice as coarse as the others', and neither it nor the phonons' meshes were tested.", "lab_check": "Our Hall coefficients missed their lab check, which was fixed beforehand for equal paths. In 15 nonmagnetic compounds at room temperature, two of them silicides and none an aluminide, the main method's differed from the measured ones by a median 59%, with one sign wrong, and 5 of 14 elements' signs were wrong too. For equal times the compounds' differed by 57%, with no sign wrong. With the phonons' own scattering they differed by 39%, with no sign wrong, in the 14 that gave a value. Most of the measurements are of films or were read off figures, and three doubtful ones were left out. Other studies of three of our worst misses, which we looked for only afterwards, differ from those used by up to tenfold and lie nearer to ours, so these figures may overstate our errors up to twofold.", "series": ["The Pd–Sn system: Hall coefficients", "Crystals in Ccce with 8 Sn and 2 X in the primitive cell: Hall coefficients"], "doubts": ["Some of these results are doubtful; see the notes after them."], "with_the_phonons'_scattering": "Its phonons weren't calculated, so its stability is unchecked too.", "Hall_coefficient_at_295_K_for_assumed_scattering_1e-10_m3_C": {"r²SCAN": {"equal_mean_free_paths": {"field along a": -3.18, "field along b": 1.99, "field along c": -1.43, "mean": -0.871}, "equal_relaxation_times": {"field along a": 1.36, "field along b": 1.35, "field along c": 1.99, "mean": 1.57}}, "PBEsol": {"equal_mean_free_paths": {"field along a": -2.58, "field along b": 1.45, "field along c": -1.56, "mean": -0.898}, "equal_relaxation_times": {"field along a": 1.09, "field along b": 0.994, "field along c": 1.27, "mean": 1.12}}, "LAK": {"equal_mean_free_paths": {"field along a": -2.92, "field along b": 2.34, "field along c": -1.39, "mean": -0.659}, "equal_relaxation_times": {"field along a": 1.66, "field along b": 1.92, "field along c": 2.62, "mean": 2.07}}, "HSE06": {"equal_mean_free_paths": {"field along a": -2.55, "field along b": 2.16, "field along c": -1.66, "mean": -0.681}, "equal_relaxation_times": {"field along a": 1.81, "field along b": 1.43, "field along c": 1.66, "mean": 1.64}}, "r²SCAN with spin–orbit coupling": {"equal_mean_free_paths": {"field along a": -3.62, "field along b": 1.55, "field along c": -0.449, "mean": -0.839}, "equal_relaxation_times": {"field along a": 1.7, "field along b": 2.61, "field along c": 3.31, "mean": 2.54}}}, "its_mean_for_equal_paths": {"sign": "All 5 methods with a value have it negative, though they share that assumption.", "range_across_methods_1e-10_m3_C": 0.239, "as_percent_of_their_mean_size": 30.0, "equal_times_give_the_opposite_sign_in": ["r²SCAN", "PBEsol", "LAK", "HSE06", "r²SCAN with spin–orbit coupling"]}, "by_band_in_r²SCAN_for_equal_paths": {"about": "The bands near the Fermi level, upwards in energy, but for those with next to no part. Two that a screw axis sticks together on a face of the zone count as one.", "bands": [{"percent_of_the_conductivity": 1.9, "part_of_the_mean_Hall_coefficient_1e-10_m3_C": 0.833}, {"percent_of_the_conductivity": 46.9, "part_of_the_mean_Hall_coefficient_1e-10_m3_C": 9.47}, {"percent_of_the_conductivity": 42.7, "part_of_the_mean_Hall_coefficient_1e-10_m3_C": -8.36}, {"percent_of_the_conductivity": 7.6, "part_of_the_mean_Hall_coefficient_1e-10_m3_C": -2.29}, {"percent_of_the_conductivity": 0.9, "part_of_the_mean_Hall_coefficient_1e-10_m3_C": -0.52}]}, "magnetoresistance": {"about": "The rise of the resistivity in a field, in % and to no finer than 0.001, for equal paths. It depends only on the field times the path. A mean is over fields and currents along x, y and z. These values have no lab check.", "transverse_mean": {"r²SCAN": {"100 T nm": 6.1, "1000 T nm": 140.0}, "PBEsol": {"100 T nm": 6.2, "1000 T nm": 140.0}, "LAK": {"100 T nm": 6.0, "1000 T nm": 140.0}, "HSE06": {"100 T nm": 6.2, "1000 T nm": 140.0}, "r²SCAN with spin–orbit coupling": {"100 T nm": 5.5, "1000 T nm": 140.0}}, "longitudinal_mean": {"r²SCAN": {"100 T nm": 2.4, "1000 T nm": 31.0}, "PBEsol": {"100 T nm": 2.6, "1000 T nm": 33.0}, "LAK": {"100 T nm": 2.3, "1000 T nm": 30.0}, "HSE06": {"100 T nm": 2.5, "1000 T nm": 32.0}, "r²SCAN with spin–orbit coupling": {"100 T nm": 2.1, "1000 T nm": 29.0}}, "in_r²SCAN_at_100_T_nm": {"field along x": {"current along x": 2.6, "current along y": 6.9, "current along z": 4.2}, "field along y": {"current along x": 7.7, "current along y": 2.4, "current along z": 6.2}, "field along z": {"current along x": 6.1, "current along y": 5.3, "current along z": 2.3}}}, "Fermi_surface": {"r²SCAN": {"rho_lambda_1e-16_ohm_m2": {"along a": 18.2, "along b": 21.3, "along c": 18.6, "mean": 19.3}, "mean_speed_1e5_m_s": 8.23, "ballistic_conductance_1e15_S_m2": {"(001)": 0.388, "(100)": 0.394, "(010)": 0.348, "(110)": 0.397, "(101)": 0.388, "(011)": 0.397, "(111)": 0.396}}, "PBEsol": {"rho_lambda_1e-16_ohm_m2": {"along a": 16.8, "along b": 19.6, "along c": 17.2, "mean": 17.8}, "mean_speed_1e5_m_s": 8.0, "ballistic_conductance_1e15_S_m2": {"(001)": 0.421, "(100)": 0.427, "(010)": 0.384, "(110)": 0.431, "(101)": 0.423, "(011)": 0.43, "(111)": 0.43}}, "LAK": {"rho_lambda_1e-16_ohm_m2": {"along a": 19.2, "along b": 22.9, "along c": 19.9, "mean": 20.5}, "mean_speed_1e5_m_s": 8.16, "ballistic_conductance_1e15_S_m2": {"(001)": 0.364, "(100)": 0.374, "(010)": 0.322, "(110)": 0.375, "(101)": 0.365, "(011)": 0.372, "(111)": 0.372}}, "HSE06": {"rho_lambda_1e-16_ohm_m2": {"along a": 18.3, "along b": 21.0, "along c": 18.4, "mean": 19.2}, "mean_speed_1e5_m_s": 9.07, "ballistic_conductance_1e15_S_m2": {"(001)": 0.392, "(100)": 0.394, "(010)": 0.354, "(110)": 0.398, "(101)": 0.39, "(011)": 0.401, "(111)": 0.398}}, "r²SCAN with spin–orbit coupling": {"rho_lambda_1e-16_ohm_m2": {"along a": 19.7, "along b": 22.6, "along c": 19.5, "mean": 20.5}, "mean_speed_1e5_m_s": 7.79, "ballistic_conductance_1e15_S_m2": {"(001)": 0.369, "(100)": 0.369, "(010)": 0.329, "(110)": 0.371, "(101)": 0.365, "(011)": 0.376, "(111)": 0.372}}}, "at_0_K": {"Hall_coefficient_1e-10_m3_C": {"r²SCAN": {"equal_mean_free_paths": {"field along a": -4.23, "field along b": 0.591, "field along c": -1.61, "mean": -1.75}, "equal_relaxation_times": {"field along a": 0.842, "field along b": 0.983, "field along c": 2.11, "mean": 1.31}}}, "largest_change_of_a_component_with_finer_meshes_and_sheets_in_r²SCAN": {"equal_mean_free_paths": {"1e-10_m3_C": 0.015, "percent_of_the_largest_component": 0.3}, "equal_relaxation_times": {"1e-10_m3_C": 0.003, "percent_of_the_largest_component": 0.2}}}, "copper_calculated_likewise": {"Hall_coefficient_at_295_K_1e-10_m3_C": {"with_the_phonons'_scattering": {"r²SCAN": -0.399, "PBEsol": -0.389, "RPBE": -0.477}, "equal_mean_free_paths": {"r²SCAN": -0.357, "PBEsol": -0.358, "LAK": -0.35, "HSE06": -0.375}, "equal_relaxation_times": {"r²SCAN": -0.452, "PBEsol": -0.453, "LAK": -0.444, "HSE06": -0.472}}, "transverse_magnetoresistance_at_100_T_nm_percent": {"r²SCAN": 0.027, "PBEsol": 0.027, "LAK": 0.027, "HSE06": 0.028}}, "structure_in_r²SCAN": {"conventional_cell": {"lengths_A": [6.4841, 11.5709, 6.4334], "angles_deg": [90.0, 90.0, 90.0]}, "primitive_vectors_A": [[3.2421, -5.7854, 0.0], [3.2421, 5.7854, 0.0], [0.0, 0.0, 6.4334]], "fractional_sites": [["Pd", 0.5, 0.5, 0.0], ["Pd", 0.0, 0.0, 0.5], ["Sn", 0.7969, 0.5451, 0.3313], ["Sn", 0.2031, 0.4549, 0.3313], ["Sn", 0.4549, 0.2031, 0.6687], ["Sn", 0.5451, 0.7969, 0.6687], ["Sn", 0.7031, 0.9549, 0.1687], ["Sn", 0.2969, 0.0451, 0.1687], ["Sn", 0.0451, 0.2969, 0.8313], ["Sn", 0.9549, 0.7031, 0.8313]]}, "notes_on_the_results": {"doubts": ["The mean Hall coefficient's sign depends on the scattering: r²SCAN's for equal paths is the opposite of that for equal times, and so may be wrong.", "In r²SCAN its bands' parts of the mean Hall coefficient for equal paths nearly cancel, so unequal scattering could change even its sign."]}, "run_times": ["r²SCAN relaxation of the crystal, with a search for lower electronic states, in our DFT code (10 atoms): 553 s on 32 vCPUs (Intel Xeon).", "r²SCAN Fermi sheets at 295 K, with their orbits in a magnetic field, in our DFT code, in which at least one calculation stopped for want of memory: 116 s on 16 vCPUs (AMD EPYC).", "r²SCAN Fermi sheets at 295 K, with their orbits in a magnetic field, in our DFT code (10 atoms): 104 s on 16 vCPUs (AMD EPYC).", "r²SCAN Fermi sheets at 0 K, with their orbits in a magnetic field, in our DFT code, 2 runs (10 atoms): 72 to 73 s each on 16 vCPUs (AMD EPYC 9755, AMD EPYC 9R45).", "PBEsol Fermi sheets at 295 K, with their orbits in a magnetic field, in our DFT code, in which at least one calculation stopped for want of memory: 113 s on 16 vCPUs (Intel Xeon).", "PBEsol Fermi sheets at 295 K, with their orbits in a magnetic field, in our DFT code (10 atoms): 79 s on 16 vCPUs (AMD EPYC).", "LAK Fermi sheets at 295 K, with their orbits in a magnetic field, in our DFT code, in which at least one calculation stopped for want of memory: 118 s on 16 vCPUs (Intel Xeon).", "LAK Fermi sheets at 295 K, with their orbits in a magnetic field, in our DFT code (10 atoms): 185 s on 16 vCPUs (Intel Xeon).", "HSE06 Fermi sheets at 295 K, with their orbits in a magnetic field, in our DFT code, in which at least one calculation stopped for want of memory: 349 s on 16 vCPUs (AMD EPYC 9755).", "HSE06 Fermi sheets at 295 K, with their orbits in a magnetic field, in our DFT code (10 atoms): 211 s on 16 vCPUs (Intel Xeon).", "r²SCAN with spin–orbit coupling Fermi sheets at 295 K, with their orbits in a magnetic field, in our DFT code, in which at least one calculation stopped for want of memory: 552 s on 16 vCPUs (Intel Xeon).", "r²SCAN with spin–orbit coupling Fermi sheets at 295 K, with their orbits in a magnetic field, in our DFT code (10 atoms): 161 s on 16 vCPUs (Intel Xeon).", "r²SCAN Fermi sheets at 295 K, for the sum over their triangles, in our DFT code (10 atoms): 551 s on 16 vCPUs (Intel Xeon).", "PBEsol Fermi sheets at 295 K, for the sum over their triangles, in our DFT code (10 atoms): 65 s on 16 vCPUs (AMD EPYC).", "LAK Fermi sheets at 295 K, for the sum over their triangles, in our DFT code (10 atoms): 176 s on 16 vCPUs (Intel Xeon).", "HSE06 Fermi sheets at 295 K, for the sum over their triangles, in our DFT code, 2 runs (10 atoms): 139 to 1,840 s each on 16 vCPUs (AMD EPYC, Intel Xeon).", "r²SCAN with spin–orbit coupling Fermi sheets at 295 K, for the sum over their triangles, in our DFT code, in which at least one calculation stopped for want of memory: 170 s on 16 vCPUs (AMD EPYC).", "r²SCAN with spin–orbit coupling Fermi sheets at 295 K, for the sum over their triangles, in our DFT code (10 atoms): 95 s on 32 vCPUs (AMD EPYC)."]}